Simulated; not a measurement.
{"formula": "AgCu2InF8", "space_group": "I-4", "property": "relaxed structure and formation energy", "method": {"name": "r²SCAN", "program": "dft", "known_error": "On oxides and halides in our tests, it missed measured formation enthalpies by 0.07 eV per atom and volumes by 1% on average. Its competing phases and elements may have used any of our builds. Put on one zero, their energies agreed within 0.13 meV per atom in nine of ten, but about one magnetic run in fifty ended in another state."}, "notes": ["A learned potential took the relaxation's first steps, and DFT finished it. No distortion of lower symmetry was looked for, except any that an order of spins or orbitals brings, so the crystal may be unstable against one.", "The hull is built from a list of measured and predicted phases of these elements, in the same method. Most of those were relaxed by a learned potential and then loosely by DFT, which in a few left the potential's cell as it was.", "In our tests the cohesive energies of 22 transition metals missed by 0.4 eV per atom on average, and a compound carries its elements' errors in proportion.", "A label such as Cu1 counts that element's sites, in the structure's order.", "The formation energy is relative to fcc Ag, fcc Cu, tetragonal In and F₂ molecules.", "Our list of phases has no other structure of this formula, so none was compared.", "r²SCAN can choose the wrong magnetic order, or give one to a crystal that really has none."], "caution": "Some of these results are doubtful; see the notes after them.", "structure": {"cell": {"a": 5.406, "c": 10.274}, "sites": [["Ag", "2a", 0, 0, 0], ["Cu", "2b", 0, 0, 0.5], ["Cu", "2c", 0, 0.5, 0.25], ["In", "2d", 0, 0.5, 0.75], ["F", "8g", 0.1277, 0.3004, 0.5689], ["F", "8g", 0.1917, 0.7744, 0.1952]], "relaxed_in": "r²SCAN", "before_relaxation": {"source": "a calculated one from the Alexandria database", "space_group": "I-4", "cell": {"a": 5.448, "c": 10.639}, "sites": [["Ag", "2a", 0, 0, 0], ["Cu", "2b", 0, 0, 0.5], ["Cu", "2c", 0, 0.5, 0.25], ["In", "2d", 0, 0.5, 0.75], ["F", "8g", 0.1368, 0.2985, 0.5708], ["F", "8g", 0.1915, 0.7779, 0.1928]]}}, "values": {"formation_energy_eV_per_atom": -1.966, "energy_above_hull_meV_per_atom": 87, "cohesive_energy_eV_per_atom": 3.64, "band_gap_eV": 0.46, "gap_is_direct": false, "least_direct_gap_eV": 0.5, "density_g_per_cm3": 5.55, "volume_Å3_per_atom": 12.51, "magnetic_order": "ferromagnetic", "kind_of_order_is_decided_in_this_method": false, "net_moment_μB_per_formula_unit": 2.0, "dimensions_of_bonding": 3, "is_polar": false, "nearest_neighbours_Å": {"Cu–F": 1.9, "In–F": 2.14, "Ag–F": 2.39}, "neighbours": {"Ag": "8 F (4 at 2.39 and 4 at 2.57 Å) [AgF₈ triangular dodecahedron]", "Cu1": "4 F at 1.90 Å [CuF₄, with angles of 98 and 136°]", "Cu2": "4 F at 1.90 Å [CuF₄, with angles of 95 and 145°]", "In": "8 F (4 at 2.14 and 4 at 2.26 Å) [InF₈ triangular dodecahedron]", "F1": "1 Cu at 1.90 Å, 1 In at 2.26 Å and 1 Ag at 2.39 Å", "F2": "1 Cu at 1.90 Å, 1 In at 2.14 Å (Cu–F–In 143°) and 1 Ag at 2.57 Å"}, "shortest_distances_of_other_pairs_Å": {"Ag–Cu": 3.73, "Ag–In": 3.73, "Cu–Cu": 3.73, "Cu–In": 3.73}, "lowest_mixture_of_other_formulas": [{"formula": "CuF2", "space_group": "P2_1/c", "share_of_atoms": 0.5, "formation_energy_eV_per_atom": -1.833, "structure_is_from": "the Materials Project"}, {"formula": "Ag2InF5", "space_group": "Pnma", "share_of_atoms": 0.333, "formation_energy_eV_per_atom": -2.009, "structure_is_from": "Alexandria"}, {"formula": "InF3", "space_group": "R-3c", "share_of_atoms": 0.167, "formation_energy_eV_per_atom": -2.804, "structure_is_from": "the Materials Project"}], "energy_above_that_mixture_meV_per_atom": 87}, "notes_on_the_results": {"notes": ["The lowest orders that were compared lie within 1 meV per magnetic atom of each other, so in this method the crystal would order only below about 10 K, if at all, unless other pairs of spins couple more strongly.", "Through its 8 F, Ag shares edges with 4 In, and corners with 8 Cu. Through its 4 F, each Cu shares corners with 4 Ag and 4 In. Through its 8 F, In shares edges with 4 Ag, and corners with 8 Cu.", "The magnetic order is undecided, since the lowest states are too close to rank with confidence.", "The band gap is indirect, from the zone-boundary point k = (0.5, 0, 0.5) to a point near k = (0.59, 0.26, 0). Both edges of the gap belong to the minority spin. The least direct gap within one spin lies at a point near k = (0.6, 0.15, 0). Here k is in the reciprocal axes of the conventional cell.", "Without a U, the gap in r²SCAN of a compound with moments on an open d shell can be several times too narrow."]}, "run_times": {"relaxation_and_ground_state": ["The learned potential PET-MAD, first guess at the structure, which DFT may not use (12 atoms): 24 s on 4 vCPUs (Intel Xeon).", "r²SCAN single point, 8 runs (12 atoms): from 8 s (75 k-points, light settings) to 31 s (256 k-points, spin-polarised) on 4 vCPUs (AMD EPYC), summing to 2.4 min.", "r²SCAN single point, 7 runs (spin-polarised): from 17 s (24 atoms, 64 k-points, light settings) to 52 s (48 atoms, 64 k-points) on 16 vCPUs, summing to 3.5 min.", "r²SCAN relaxation (12 atoms, 128 k-points, spin-polarised, 7 steps): 15 s on 16 vCPUs (AMD EPYC).", "r²SCAN single point with band energies, 3 runs (12 atoms, 256 k-points, spin-polarised): from 13 s (bands at 15 k-points) to 25 s (bands at 127 k-points) on 16 vCPUs (AMD EPYC), summing to 53 s.", "Together these used 86 vCPU-minutes."]}}